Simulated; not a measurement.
{"formula": "Hf3Si2", "space_group": "P4/mbm", "property": "relaxed structure and ground state", "method": {"name": "r²SCAN", "program": "VASP 6.6.1", "in_general": "The crystal is relaxed with density functional theory in VASP, a plane-wave PAW code, using r²SCAN, a meta-GGA functional, with spin. DFT starts from a learned potential's guess (PET-MAD or PET-OMat) where that lies near the starting structure, and from the starting structure too where the guess goes far. A few collinear magnetic orders are tried wherever a moment survives, and the relaxation keeps the starting symmetry unless such an order lowers it. All this is at 0 K, for perfectly ordered crystals, without zero-point energy, spin–orbit coupling, a Hubbard U or long-range dispersion forces. VASP gives the energies, forces and stresses, and our own optimiser moves the atoms and the cell, with the stress corrected for the finite cutoff.", "caveats": ["In tests, the formation energies of hafnium's oxides and nitrides differed by up to 0.07 eV per atom between programs that used the same functional."]}, "values": {"volume_Å3_per_atom": 17.91, "density_g_per_cm3": 10.97, "formation_energy_eV_per_atom": -0.848, "cohesive_energy_eV_per_atom": 6.57, "band_gap_eV": 0.0, "magnetic_order": "none"}, "structure": {"cell": {"a": 6.997, "c": 3.659}, "sites": [["Hf", "2a", 0, 0, 0], ["Hf", "4h", 0.1732, 0.6732, 0.5], ["Si", "4g", 0.3764, 0.8764, 0]], "relaxed_in": "r²SCAN", "starting_structure": "a calculated one from the Materials Project", "before_relaxation": {"space_group": "P4/mbm", "cell": {"a": 6.99, "c": 3.663}, "sites": [["Hf", "2a", 0, 0, 0], ["Hf", "4h", 0.1732, 0.6732, 0.5], ["Si", "4g", 0.3764, 0.8764, 0]]}}, "notes_on_the_results": {"notes": ["Relaxed Hf₃Si₂: space group P4/mbm, 10 atoms in the primitive cell, 17.91 Å³ per atom, 10.97 g/cm³", "Neighbours: Hf1 has 4 Si at 2.77 Å and 10 Hf (8 at 3.17 and 2 at 3.66 Å). Hf2 has 6 Si (2 at 2.72 and 4 at 2.79 Å) and 11 Hf (4 at 3.17, 1 at 3.43 and 6 at 3.66 Å). Si has 1 Si at 2.45 Å and 8 Hf (2 at 2.72, 2 at 2.77 and 4 at 2.79 Å).", "Formation energy: −0.848 eV per atom, from hcp Hf (space group P6_3/mmc) and Si (space group Fd-3m).", "Cohesive energy: 6.57 eV per atom, from free atoms. The elements' own are Hf 6.43, Si 4.67. These all leave out spin–orbit coupling, which usually lowers a free atom's energy more than a bound one's, and so would probably lower the crystal's cohesive energy.", "Magnetism: no moments. No lower state came from starting with parallel spins. The first, coarse run had moments, which died in the relaxation.", "Band gap (r²SCAN): none, so it is a metal. The density of states at the Fermi level, averaged over about 0.1 eV, is 0.62 per eV per atom."]}, "run_times": {"this_calculation": ["VASP, r²SCAN single point, 4 runs (10 atoms): from 69 s (160 k-points, light settings) to 3.1 min (160 k-points, spin-polarised, light settings) on 4 vCPUs (AMD EPYC), summing to 8.8 min.", "The learned potential PET-OMat, finite-difference Hessian to precondition DFT's relaxation, 3 runs (10 atoms): 9 to 18 s each on 4 vCPUs, summing to 36 s.", "VASP, r²SCAN relaxation, 3 runs (10 atoms): from 2.0 min (252 k-points, 2 steps) to 5.2 min (108 k-points, spin-polarised, 3 steps) on 16 vCPUs, summing to 11 min.", "VASP, r²SCAN single point with band energies (10 atoms, 252 k-points, bands at 88 k-points): 1.7 min on 16 vCPUs (AMD EPYC).", "Together these used 3.9 vCPU-hours."]}}